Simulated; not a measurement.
{"molecule": "Hf(OiPr)2", "what": "The cross section and rate for the ionisation of diisopropoxohafnium by electrons, with its polarisability, in the gas", "formula": "C6H14HfO2", "ligands": {"OiPr": "isopropoxo"}, "about": "Each species is calculated as one molecule in vacuum, in its lowest form found. Molecules are chosen to fill series, and some have never been made.", "series": ["The ions of M(OiPr)2, in the gas", "The ions of HfX2, in the gas", "The ions of Hf(OiPr)ₙ, in the gas"], "method": {"structure": "The lowest form found of the neutral, a singlet, from starts that the learned potential OrbMol-v2 proposed. It was relaxed in ωB97X-D3(BJ), in PySCF.", "cross_section": "The binary-encounter-Bethe (BEB) model of Kim and Rudd (Phys. Rev. A 50, 3954), a formula with no fitted constant, on the binding and kinetic energies of Hartree–Fock orbitals from PySCF 2.15.1. Those are in def2-TZVP. The level with the largest share (100%) of the orbital that ωB97X-D3(BJ)'s ion lacks is moved to ωB97M-V's vertical ionisation energy, as is any that lies above that, and the others keep Hartree–Fock's energies, which are often too deep. The rates depend strongly on those levels, so they're rougher than the peak. It's the total over all the ions that a collision gives, but leaves out excitation followed by autoionisation. Orbitals of like energies are listed together. Atoms beyond Ne have that basis uncontracted, and SBKJC core potentials, after Huo and Kim (Chem. Phys. Lett. 319, 576). Ionisation from those cores is left out.", "on_G₀W₀'s_levels": "The same sum, on ωB97X-D3(BJ)'s orbitals in that basis, with their binding energies from PySCF's G₀W₀ (density-fitted, by analytic continuation), and with no level moved. Each estimates a band of the photoelectron spectrum, without spin–orbit coupling, though beyond about 20 eV a real band often breaks up into satellites. Levels that DFT puts deeper than 40 eV only keep DFT's energies, and are marked so. A level's make-up is Löwdin's, in the free atoms' orbitals.", "dipole_and_polarisability": "ωB97M-V without its VV10 term, in PySCF, with all electrons in x2c-TZVPPall and diffuse functions. The polarisability is the electronic part alone, from the dipole in small static fields."}, "checks_against_measurements": ["On 1 measured peak cross section of a transition metal's compound, BEB on Hartree–Fock's levels is off by 0.30 Å² (2.0%), but that is too few to judge. BEB on G₀W₀'s levels is off by 9.7%.", "The rates, and the cross sections away from the peak, aren't checked.", "On 23 measured first photoelectron bands of transition metals' compounds (mostly closed shells), G₀W₀ is off by a mean of 0.25 eV (2.6%) and at most 0.7 eV, which passes the limit of 5% that was set beforehand. Their deeper levels aren't checked.", "On 16 measured polarisabilities (of hydrides, halides, three metallocenes and OsO4), ωB97M-V is off by a mean of 0.31 Å³ (3.6%), which passes the limit of 6% that was set beforehand, as do its trends. It had no case like this one, so this counts as unchecked."], "vertical_ionisation_energy_eV": {"ωB97M-V": 6.54, "PBE0-D3(BJ)": 6.25, "r²SCAN-D4": 6.07, "B2GP-PLYP-D3(BJ)": 6.34}, "Hartree–Fock_orbitals_[binding_eV,kinetic_eV,electrons]": [[6.3, 15.6, 2, "moved to the ionisation energy"], [11.8, 49.1, 4], [12.1, 46.1, 4], [13.8, 34.2, 4], [14.1, 37.3, 4], [14.7, 27.3, 2], [14.7, 31.6, 2], [14.8, 35.4, 4], [16.3, 35.9, 4], [16.7, 38.2, 2], [17.0, 34.0, 2], [17.6, 33.3, 2], [18.2, 35.8, 2], [21.4, 40.9, 2], [21.9, 41.5, 2], [25.5, 35.1, 4], [28.1, 41.7, 4], [35.2, 69.1, 2], [36.0, 69.6, 2], [45.0, 43.9, 4], [45.9, 43.3, 2], [81.9, 33.2, 2], [305.9, 436.0, 12], [558.9, 794.4, 4]], "BEB_cross_section_Å²": {"8 eV": 0.833, "10 eV": 1.86, "12 eV": 2.68, "15 eV": 4.6, "20 eV": 9.32, "30 eV": 16.3, "50 eV": 22.1, "70 eV": 23.4, "100 eV": 22.9, "200 eV": 18.3, "500 eV": 10.8, "1000 eV": 6.58}, "its_peak": {"eV": 74, "Å²": 23.4}, "BEB_rate_coefficient_for_Maxwellian_electrons_m³_per_s": {"kT = 2 eV": {"value": 2.1e-15, "with_the_methods'_highest_and_lowest_ionisation_energies": [2.1e-15, 2.9e-15]}, "kT = 3 eV": {"value": 9.3e-15, "with_the_methods'_highest_and_lowest_ionisation_energies": [9.3e-15, 1.2e-14]}, "kT = 5 eV": {"value": 4.1e-14, "with_the_methods'_highest_and_lowest_ionisation_energies": [4.1e-14, 4.7e-14]}, "kT = 10 eV": {"value": 1.8e-13, "with_the_methods'_highest_and_lowest_ionisation_energies": [1.8e-13, 1.9e-13]}}, "on_G₀W₀'s_levels": {"G₀W₀_levels_[binding_eV,kinetic_eV,electrons,make-up]": [[6.4, 17.0, 2, "69% Hf 6s, 26% Hf 5d"], [10.5, 52.8, 4, "60% O 2p, 21% C 2p"], [10.9, 49.1, 4, "45% O 2p, 30% C 2p"], [13.0, 34.7, 6, "51% C 2p, 32% H 1s"], [13.0, 38.6, 2, "39% C 2p, 33% H 1s"], [13.5, 41.5, 2, "41% C 2p, 30% O 2p"], [13.9, 27.9, 4, "59% C 2p, 37% H 1s"], [13.9, 35.3, 2, "50% C 2p, 29% H 1s"], [14.9, 34.7, 4, "57% C 2p, 20% O 2p"], [15.4, 38.1, 2, "51% C 2p, 21% O 2p"], [15.7, 33.4, 2, "60% C 2p"], [16.2, 33.4, 2, "54% C 2p, 20% H 1s"], [16.6, 36.2, 2, "46% C 2p, 27% O 2p"], [19.2, 41.8, 2, "27% H 1s, 26% C 2s"], [19.5, 43.0, 2, "25% C 2s, 24% H 1s"], [22.6, 36.0, 4, "48% C 2s, 32% H 1s"], [24.4, 43.5, 4, "50% C 2s, 22% H 1s"], [30.0, 69.1, 4, "59% O 2s"], [41.1, 43.5, 6, "97% Hf 5p", "DFT's"], [73.4, 33.7, 2, "98% Hf 5s", "DFT's"], [279.9, 435.5, 12, "99% C 1s", "DFT's"], [522.7, 793.8, 4, "100% O 1s", "DFT's"]], "BEB_cross_section_Å²": {"8 eV": 0.952, "10 eV": 1.98, "12 eV": 3.22, "15 eV": 5.88, "20 eV": 11.6, "30 eV": 19.4, "50 eV": 25.6, "70 eV": 26.8, "100 eV": 26.0, "200 eV": 20.5, "500 eV": 12.1, "1000 eV": 7.31}, "its_peak": {"eV": 72, "Å²": 26.8}, "BEB_rate_coefficient_for_Maxwellian_electrons_m³_per_s": {"kT = 2 eV": 2.4e-15, "kT = 3 eV": 1.1e-14, "kT = 5 eV": 5e-14, "kT = 10 eV": 2.1e-13}, "agreement": "Its first level, at 6.36 eV, is 3% below ωB97M-V's vertical ionisation energy. Its peak is 14% above that on Hartree–Fock's levels, and its rate at kT = 3 eV is 20% above theirs."}, "in_ωB97M-V": {"dipole_moment_D": 1.9, "mean_polarisability_Å³": 23.5}, "atoms_in_ωB97X-D3(BJ)_Å": "Hf 0.000 0.000 0.000; C -2.652 2.609 1.260; C -2.946 1.360 0.438; C -3.752 0.324 1.215; O -1.734 0.785 -0.004; H -2.052 3.323 0.675; H -3.586 3.106 1.567; H -2.086 2.342 2.168; H -3.515 1.651 -0.464; H -4.728 0.734 1.519; H -3.924 -0.571 0.599; H -3.204 0.020 2.123; C 1.969 -2.334 2.689; C 2.103 -0.851 2.360; C 1.615 0.046 3.492; O 1.385 -0.564 1.178; H 2.311 -2.947 1.842; H 0.916 -2.583 2.895; H 2.570 -2.593 3.575; H 3.166 -0.624 2.157; H 2.198 -0.127 4.411; H 1.711 1.106 3.213; H 0.554 -0.162 3.710", "run_times": ["ωB97X-D3(BJ) relaxations of a neutral species, with its vibrations, and its single points in four functionals and with spin–orbit coupling, and its ions at that structure, its Hartree–Fock orbitals and its dipole in small fields, in PySCF (23 atoms): 1,071 s on 16 vCPUs (AMD EPYC).", "ωB97X-D3(BJ) single points of a neutral and its cation, with the neutral's Hartree–Fock orbitals and G0W0 levels, in PySCF (23 atoms): 272 s on 16 vCPUs (AMD EPYC)."]}